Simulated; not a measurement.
{"formula": "Ca4IrSn", "space_group": "C2/c", "property": "Mössbauer parameters", "of": {"nucleus": "193Ir"}, "method": {"name": "r²SCAN", "program": "dft", "known_error": "These runs use's own PAW data, which differ from the ground state's."}, "notes": ["Spin–orbit coupling is left out, which can move the gradients at and beside Ir and Sn. In our tests it moved some heavy elements' by next to nothing, and Bi's in Bi₂Se₃ by over half."], "values": {"sites": {"Ir": {"isomer_shift_mm_per_s": 1.59, "quadrupole_splitting_mm_per_s": -5.88, "Vzz_1e21_V_per_m2": -37.4, "asymmetry": 0.36, "Vzz_axis": "along c (towards a neighbouring Ir)"}}}, "structure": {"cell": {"a": 9.133, "b": 13.992, "c": 6.137, "beta": 114.57}, "sites": [["Ca", "8f", 0.1143, 0.1663, 0.0661], ["Ca", "8f", 0.2157, 0.4368, 0.3282], ["Ir", "4e", 0, 0.0021, 0.25], ["Sn", "4e", 0, 0.6361, 0.25]], "relaxed_in": "r²SCAN", "starting_structure": "a calculated one from the Alexandria database"}, "ground_state": {"method": "r²SCAN", "program": "dft", "energy_above_hull_meV_per_atom": 39, "magnetic_order": "none"}, "notes_on_the_results": {"notes": ["The parameters are for atoms at rest. Velocities are for the γ ray of 73 keV. The splitting has the sign of eQVzz, for the ground level's tabulated quadrupole moment Q of +751 mb (Stone, IAEA, INDC(NDS)-0833, 2021).", "By Löwdin's projections in the DFT code, Ir's d orbitals hold 8.33 electrons, and dxy + dx²−y² − (dxz + dyz)/2 − dz² is +0.12, with z along the axis of Vzz. These counts move charge from anions to cations, so they compare only between sites with like neighbours, and to about 0.03 electron. A positive imbalance makes Vzz more positive, but uneven p orbitals, which aren't counted, often outweigh it.", "The isomer shift is against Ir metal, from the density at the nucleus by a straight line that is fitted to the measured shifts of 7 sites. So few sites make the known error itself unsure, and five of them are complex ions, which we calculated in salts of our own choice."]}, "run_times": {"this_property": ["r²SCAN single point with electric field gradients (12 atoms, 528 k-points): 5.0 min on 4 vCPUs (Intel Xeon).", "r²SCAN single point with electric field gradients on a coarser k-mesh as a check (12 atoms, 288 k-points): 29 s on 4 vCPUs (AMD EPYC).", "r²SCAN single point (12 atoms, 288 k-points): 22 s on 16 vCPUs (AMD EPYC).", "Together these used 28 vCPU-minutes."]}}